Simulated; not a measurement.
{"material": "amorphous Ge₀.₉Zr₀.₁O₂ on monolayer WSe₂", "family": "amorphous insulators on monolayer channels", "design": {"channel": "WSe2", "host": "Ge", "guest": "Zr", "share": 0.1, "nitrogen": 0}, "what": "one cell of amorphous Ge₀.₉Zr₀.₁O₂", "formula": "Zr4Ge34O76", "method": "Quenched from the melt with the learned potential PET-MAD, which also gave the vibrations, and relaxed with its cell in r²SCAN (our DFT code). The gap with vibrations is from one snapshot, so its difference from the gap at rest is noisy. A gap is at Γ. It passes over one filled level for every 20 anions, and up to as many empty ones that are spread over fewer than ten atoms. The optical permittivity is from r²SCAN in VASP.", "check_against_measurements": {"summary": "This method failed its check, against 20 barriers for holes by photoemission on MoS₂ and WS₂ of one or more layers. A change of insulator was 1.31 eV off (root mean square), where 0.5 was allowed and predicting no change gives 1.28. The values were 1.0 eV off, and the worst, one each of TiO₂ and ZnO, 2.5 eV. Three changes of channel on silica were 0.95 eV off, against 0.57. Six conduction edges by internal photoemission were from 0.4 eV too low to 1.4 eV too high. These figures are from before hydrogen was tethered to the anions in the melt. The channel's gap, which the barrier for electrons subtracts, is unchecked, as are the density, the permittivity and the bonds.", "properties": {}}, "caveats": ["By our own rule, a cell is partly crystallised if its cations' strongest Bragg peak is over half a perfect crystal's. Glassy ones have 0.15 to 0.4 of it, and some lie between.", "The hybrid's gaps of these glasses can miss those of real films by about 2 eV either way. Silica's is 9.9 eV against a measured 8.9 (Afanas'ev and Stesmans, 2000)."], "quench_ps": 13.8, "partly_crystallised": false, "density_g_cm3": 3.618, "optical_permittivity_zz": 2.714, "gap_ev": {"r2scan": 3.499, "hse06": 4.661, "dielectric_dependent_pbe0": 6.655, "dielectric_dependent_pbe0_with_vibrations": 6.335}, "cations": {"Ge": {"anions_around": 4.235, "median_bond_angstrom": 1.759}, "Zr": {"anions_around": 6.0, "median_bond_angstrom": 2.07}}, "largest_force_left_ev_angstrom": 0.041, "structure_from_learned_potential": {"lattice_angstrom": [[12.238, 0.0, 0.0], [0.0, 12.238, 0.0], [0.0, 0.0, 12.238]], "sites_fractional": [["Zr", 0.222, 0.2145, 0.0535], ["Ge", 0.3014, 0.833, 0.7212], ["Ge", 0.6821, 0.1227, 0.353], ["Ge", 0.381, 0.3834, 0.2017], ["Ge", 0.5244, 0.8737, 0.6254], ["O", 0.8761, 0.4069, 0.7571], ["O", 0.4275, 0.5012, 0.1338], ["O", 0.8932, 0.2011, 0.6166], ["Ge", 0.9845, 0.4947, 0.3336], ["O", 0.661, 0.5615, 0.557], ["O", 0.3659, 0.7118, 0.2711], ["O", 0.0633, 0.3538, 0.1428], ["Ge", 0.8692, 0.0741, 0.1831], ["O", 0.0512, 0.6843, 0.5789], ["O", 0.2611, 0.8933, 0.8436], ["O", 0.3426, 0.5609, 0.9165], ["O", 0.3481, 0.9439, 0.3785], ["O", 0.1896, 0.58, 0.4132], ["O", 0.4742, 0.9729, 0.91], ["Ge", 0.3279, 0.8602, 0.4888], ["O", 0.1536, 0.4648, 0.8083], ["Ge", 0.8782, 0.5761, 0.0229], ["Ge", 0.764, 0.8599, 0.6565], ["Ge", 0.4526, 0.9872, 0.2875], ["O", 0.8172, 0.7944, 0.7675], ["O", 0.3469, 0.3335, 0.8572], ["O", 0.6629, 0.2142, 0.0355], ["O", 0.6905, 0.9819, 0.9531], ["O", 0.4555, 0.8029, 0.5175], ["Ge", 0.3821, 0.2647, 0.4233], ["O", 0.1185, 0.8032, 0.2432], ["Ge", 0.0423, 0.9064, 0.3055], ["Ge", 0.7159, 0.3532, 0.0304], ["O", 0.6569, 0.4374, 0.1245], ["O", 0.9772, 0.8446, 0.4177], ["O", 0.8631, 0.083, 0.0402], ["O", 0.4923, 0.0103, 0.5822], ["Zr", 0.6907, 0.5666, 0.2301], ["O", 0.8464, 0.6968, 0.9541], ["Zr", 0.209, 0.6773, 0.2752], ["O", 0.2574, 0.4346, 0.2613], ["Ge", 0.6559, 0.2515, 0.774], ["O", 0.2883, 0.075, 0.9987], ["Ge", 0.5261, 0.1413, 0.6211], ["Ge", 0.7019, 0.6787, 0.4945], ["O", 0.8356, 0.593, 0.1555], ["O", 0.8388, 0.978, 0.6359], ["O", 0.6529, 0.4723, 0.3557], ["O", 0.4534, 0.3254, 0.3133], ["Ge", 0.1905, 0.6534, 0.5615], ["Ge", 0.9021, 0.3465, 0.6283], ["O", 0.6733, 0.1586, 0.6257], ["O", 0.3266, 0.1034, 0.7747], ["O", 0.7065, 0.6921, 0.3578], ["O", 0.4761, 0.2405, 0.5301], ["O", 0.3544, 0.0585, 0.2129], ["Ge", 0.7991, 0.1028, 0.5765], ["O", 0.7959, 0.4793, 0.9507], ["O", 0.5855, 0.6714, 0.1715], ["O", 0.304, 0.3726, 0.4772], ["O", 0.0693, 0.559, 0.233], ["O", 0.7061, 0.5914, 0.7839], ["O", 0.0363, 0.3844, 0.6104], ["O", 0.6511, 0.8062, 0.575], ["O", 0.3587, 0.2778, 0.1126], ["O", 0.4058, 0.7285, 0.0556], ["O", 0.1359, 0.0021, 0.3549], ["O", 0.9313, 0.1877, 0.2445], ["Ge", 0.2641, 0.4437, 0.8951], ["Ge", 0.9308, 0.3152, 0.1819], ["Ge", 0.749, 0.4566, 0.8048], ["O", 0.7731, 0.0553, 0.4449], ["O", 0.2109, 0.4125, 0.026], ["O", 0.6781, 0.2525, 0.406], ["O", 0.634, 0.9268, 0.7285], ["O", 0.0709, 0.396, 0.3943], ["O", 0.9265, 0.604, 0.4028], ["Ge", 0.9551, 0.7204, 0.4816], ["Ge", 0.1572, 0.4124, 0.6754], ["Ge", 0.1098, 0.4902, 0.1039], ["Zr", 0.6766, 0.3992, 0.4893], ["O", 0.8299, 0.7416, 0.5522], ["O", 0.5468, 0.0696, 0.3559], ["O", 0.6612, 0.36, 0.8838], ["O", 0.6232, 0.7739, 0.899], ["O", 0.7322, 0.0772, 0.2271], ["O", 0.8525, 0.3151, 0.0647], ["O", 0.1595, 0.2242, 0.8979], ["O", 0.2763, 0.9203, 0.6083], ["O", 0.68, 0.3683, 0.6877], ["O", 0.2177, 0.5153, 0.5977], ["Ge", 0.2075, 0.437, 0.3976], ["Ge", 0.353, 0.5964, 0.0539], ["Ge", 0.4726, 0.7518, 0.1824], ["Ge", 0.3375, 0.0093, 0.8858], ["O", 0.0169, 0.5454, 0.0093], ["O", 0.2188, 0.6066, 0.1137], ["O", 0.8824, 0.4135, 0.2766], ["O", 0.5141, 0.8858, 0.21], ["O", 0.1577, 0.1511, 0.1879], ["O", 0.4464, 0.8272, 0.7369], ["O", 0.9412, 0.9566, 0.2188], ["Ge", 0.2332, 0.0861, 0.2891], ["Ge", 0.7446, 0.7092, 0.8572], ["O", 0.8346, 0.4006, 0.5161], ["O", 0.2247, 0.2854, 0.6733], ["Ge", 0.5963, 0.9123, 0.873], ["O", 0.5231, 0.1966, 0.755], ["Ge", 0.7412, 0.1139, 0.9699], ["Ge", 0.2614, 0.2283, 0.7991], ["O", 0.2824, 0.1672, 0.3983], ["O", 0.2329, 0.7572, 0.4571], ["O", 0.2507, 0.706, 0.6847], ["O", 0.7547, 0.1643, 0.8327]]}, "structure_after_r2scan": {"lattice_angstrom": [[12.502, 0.133, -0.118], [0.133, 11.953, -0.386], [-0.118, -0.386, 12.455]], "sites_fractional": [["Zr", 0.2048, 0.2211, 0.0472], ["Ge", 0.308, 0.8303, 0.7193], ["Ge", 0.6725, 0.1179, 0.3501], ["Ge", 0.3661, 0.3957, 0.2242], ["Ge", 0.5247, 0.8691, 0.6261], ["O", 0.8915, 0.3976, 0.7587], ["O", 0.4177, 0.4917, 0.139], ["O", 0.8835, 0.1916, 0.6003], ["Ge", 0.9929, 0.4996, 0.3315], ["O", 0.665, 0.5686, 0.5507], ["O", 0.3627, 0.7136, 0.2842], ["O", 0.0663, 0.3507, 0.1304], ["Ge", 0.8639, 0.072, 0.1798], ["O", 0.0482, 0.7198, 0.5825], ["O", 0.2694, 0.8895, 0.8442], ["O", 0.339, 0.5614, 0.9266], ["O", 0.3537, 0.9637, 0.4011], ["O", 0.1565, 0.5967, 0.4219], ["O", 0.4765, 0.9682, 0.9184], ["Ge", 0.3325, 0.865, 0.492], ["O", 0.1672, 0.473, 0.7945], ["Ge", 0.8781, 0.5885, 0.0232], ["Ge", 0.7607, 0.8604, 0.6596], ["Ge", 0.4412, 0.9864, 0.2954], ["O", 0.8143, 0.7987, 0.7689], ["O", 0.3454, 0.327, 0.8703], ["O", 0.6697, 0.2178, 0.0293], ["O", 0.6891, 0.9755, 0.9523], ["O", 0.4542, 0.7956, 0.5177], ["Ge", 0.3776, 0.2647, 0.4205], ["O", 0.1132, 0.7954, 0.2506], ["Ge", 0.037, 0.9083, 0.3035], ["Ge", 0.726, 0.3549, 0.0215], ["O", 0.669, 0.4432, 0.1171], ["O", 0.9715, 0.8589, 0.4158], ["O", 0.8589, 0.0739, 0.0392], ["O", 0.4922, 0.0056, 0.5838], ["Zr", 0.7056, 0.5662, 0.2325], ["O", 0.8464, 0.7075, 0.9541], ["Zr", 0.2103, 0.6725, 0.2858], ["O", 0.2684, 0.4773, 0.3007], ["Ge", 0.663, 0.2454, 0.766], ["O", 0.2963, 0.0882, 0.9972], ["Ge", 0.5208, 0.1429, 0.619], ["Ge", 0.7074, 0.6831, 0.4905], ["O", 0.8369, 0.6097, 0.153], ["O", 0.831, 0.9766, 0.6329], ["O", 0.6918, 0.4664, 0.3526], ["O", 0.4485, 0.3351, 0.3236], ["Ge", 0.178, 0.6692, 0.5572], ["Ge", 0.9115, 0.3353, 0.6281], ["O", 0.6668, 0.1495, 0.6263], ["O", 0.3404, 0.0953, 0.7781], ["O", 0.7152, 0.6991, 0.3584], ["O", 0.4658, 0.2297, 0.5251], ["O", 0.3378, 0.0257, 0.2088], ["Ge", 0.787, 0.0942, 0.5665], ["O", 0.8039, 0.4836, 0.9487], ["O", 0.5763, 0.6509, 0.1955], ["O", 0.3014, 0.3713, 0.4882], ["O", 0.0713, 0.5586, 0.232], ["O", 0.7252, 0.5854, 0.7753], ["O", 0.0491, 0.3356, 0.618], ["O", 0.6509, 0.8067, 0.573], ["O", 0.3153, 0.2853, 0.1469], ["O", 0.4073, 0.7239, 0.0746], ["O", 0.1303, 0.0105, 0.3437], ["O", 0.9304, 0.1909, 0.2345], ["Ge", 0.2624, 0.4445, 0.8934], ["Ge", 0.9363, 0.3147, 0.1696], ["Ge", 0.765, 0.4494, 0.8034], ["O", 0.7492, 0.0359, 0.44], ["O", 0.1977, 0.4135, 0.0127], ["O", 0.6801, 0.2474, 0.4194], ["O", 0.6295, 0.9249, 0.732], ["O", 0.0745, 0.3971, 0.391], ["O", 0.9291, 0.6104, 0.4039], ["Ge", 0.953, 0.7365, 0.4801], ["Ge", 0.163, 0.3987, 0.6691], ["Ge", 0.1056, 0.4953, 0.0988], ["Zr", 0.699, 0.4051, 0.4883], ["O", 0.831, 0.7483, 0.5524], ["O", 0.5341, 0.0878, 0.3399], ["O", 0.6759, 0.3585, 0.8779], ["O", 0.6237, 0.7652, 0.8894], ["O", 0.7311, 0.083, 0.2259], ["O", 0.8611, 0.3135, 0.052], ["O", 0.1591, 0.2177, 0.8839], ["O", 0.2812, 0.9208, 0.6154], ["O", 0.6984, 0.3607, 0.6863], ["O", 0.1816, 0.5084, 0.5797], ["Ge", 0.201, 0.45, 0.4282], ["Ge", 0.3494, 0.5931, 0.0644], ["Ge", 0.4707, 0.742, 0.2029], ["Ge", 0.3443, 0.0088, 0.8898], ["O", 0.0144, 0.5553, 0.0108], ["O", 0.2177, 0.6044, 0.1202], ["O", 0.8928, 0.4223, 0.2637], ["O", 0.5164, 0.8762, 0.2372], ["O", 0.1449, 0.1335, 0.1628], ["O", 0.4503, 0.8221, 0.7334], ["O", 0.9345, 0.9529, 0.2177], ["Ge", 0.2205, 0.0857, 0.2692], ["Ge", 0.7501, 0.7097, 0.8526], ["O", 0.8527, 0.4071, 0.5246], ["O", 0.2483, 0.2801, 0.6743], ["Ge", 0.5938, 0.9068, 0.8714], ["O", 0.525, 0.2115, 0.7489], ["Ge", 0.7425, 0.1085, 0.9639], ["Ge", 0.2675, 0.2206, 0.7992], ["O", 0.2728, 0.1841, 0.3677], ["O", 0.2346, 0.7654, 0.4569], ["O", 0.2554, 0.6999, 0.6752], ["O", 0.752, 0.1496, 0.8281]]}, "run_times": ["r²SCAN and HSE06 on the channel in our DFT code, 2 runs (3 to 12 atoms): 24 to 45 s each on 16 vCPUs (AMD EPYC, Intel Xeon).", "melt, quench and vibrations of the glass with PET-MAD, 6 runs (114 atoms): 2,086 to 2,244 s each on 4 vCPUs (AMD EPYC).", "r²SCAN relaxation of the glass in our DFT code, 6 runs (114 atoms): 181 to 609 s each on 16 vCPUs (AMD EPYC, Intel Xeon).", "levels of the glass in our DFT code, once with HSE06 and twice with dielectric-dependent PBE0, 6 runs (114 atoms): 412 to 1,887 s each on 16 vCPUs (AMD EPYC, Intel Xeon).", "melt and quench of the film with PET-MAD, 16 runs (144 atoms): 1,118 to 3,330 s each on 4 vCPUs (AMD EPYC, Intel Xeon).", "relaxation of the sheet on the film with PET-MAD and D3, 16 runs (180 atoms): 287 to 1,591 s each on 4 vCPUs (AMD EPYC, Intel Xeon).", "r²SCAN+rVV10 relaxation of the stack in our DFT code, 16 runs (180 atoms): 99 to 253 s each on 16 vCPUs (AMD EPYC, Intel Xeon)."]}